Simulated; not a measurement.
{"formula": "La2Pt4GaP3", "space_group": "P-4m2", "property": "orbital make-up of the electronic states", "method": {"name": "r²SCAN, with Löwdin's projections of the states", "program": "our DFT code", "known_error": "In our tests on 61 crystals, our DFT code and VASP agreed within 0.05 eV on a centre and 1 point on a share nine times in ten, but another choice of orbitals often changes a share by 10 to 60% of itself, and typically moves a centre by 0.1 eV, or by 0.3 for an early metal's d and 0.7 for a metal's p."}, "notes": ["Our DFT code projects the states on free atoms' orbitals, made orthogonal by Löwdin's method, and our own script averages over energy, so counts and shares are approximate.", "A shell's centre is the mean energy of the middle 80% of its filled states, over all its element's atoms, and its marks are the means around their 10% and 90% points. Its count includes its share of the bonds, so a formally empty shell has one too.", "Energies are from the Fermi level, and states are counted down to −12 eV, or −17 for La 5d, Ga 4s, Ga 4p and P 3p. A shell may have gaps between its marks, so its centre is a mean and needn't be a level. Weight in a distant band can pull a mark far out, and the centre too.", "Densities of states are of both spins, and are converged to about 5%, except beside narrow peaks and in dips. Those at the Fermi level are averaged over about 0.1 eV, so beside a steep edge they take in its tail.", "The rest of the states lies in shells that aren't named, such as most elements' outer s, or in no orbital, as between the atoms. Most metals' empty p shells aren't projected on, so their neighbours' counts and shares take in part of that weight.", "The d shell of La is wide enough to take in part of the neighbours' states, so its weight in the filled states and at the Fermi level can be too high.", "The f shell of La is empty in the free atom, so its count is mixed in from other states, and its weight in the filled states and at the Fermi level depends much on the projection.", "These states are calculated without spin–orbit coupling, which would split Pt 5d."], "structure": {"cell": {"a": 4.297, "c": 9.884}, "sites": [["La", "2g", 0, 0.5, 0.247], ["Pt", "1a", 0, 0, 0], ["Pt", "1b", 0.5, 0.5, 0], ["Pt", "2g", 0, 0.5, 0.6267], ["Ga", "1c", 0.5, 0.5, 0.5], ["P", "1d", 0, 0, 0.5], ["P", "2g", 0, 0.5, 0.8686]], "relaxed_in": "r²SCAN", "starting_structure": "a calculated one from the Alexandria database"}, "values": {"filled_shells": {"La 5d": {"electrons_per_atom": 2.2, "centre_eV": -3.11, "lower_mark_eV": null, "upper_mark_eV": -0.4}, "La 4f": {"electrons_per_atom": 0.2, "centre_eV": -2.21, "lower_mark_eV": -5.7, "upper_mark_eV": -0.2}, "Pt 5d": {"electrons_per_atom": 8.8, "centre_eV": -4.03, "lower_mark_eV": -6.2, "upper_mark_eV": -1.6}, "Ga 4s": {"electrons_per_atom": 1.2, "centre_eV": -6.89, "lower_mark_eV": -9.1, "upper_mark_eV": -1.4}, "Ga 4p": {"electrons_per_atom": 2.1, "centre_eV": -3.66, "lower_mark_eV": null, "upper_mark_eV": -0.5}, "P 3p": {"electrons_per_atom": 3.5, "centre_eV": -4.74, "lower_mark_eV": -7.1, "upper_mark_eV": -0.9}}, "states_at_the_fermi_level_per_eV_per_atom": 0.36, "mean_states_per_eV_per_atom_in_ranges_from_the_fermi_level": {"−1.5 to 0 eV": 0.52, "−0.3 to 0 eV": 0.47, "0 to 0.3 eV": 0.36, "0 to 1.5 eV": 0.31}, "shares_at_the_fermi_level_percent": {"Pt 5d": 30, "P 3p": 24, "La 5d": 19, "Ga 4p": 8, "La 4f": 5, "Ga 4s": 3, "the rest": 12}, "states_at_the_fermi_level_per_eV_per_atom_of_its_element": {"La 5d": 0.35, "La 4f": 0.096, "Pt 5d": 0.27, "Ga 4s": 0.094, "Ga 4p": 0.28, "P 3p": 0.29}}, "ground_state": {"method": "r²SCAN", "program": "our DFT code", "energy_above_hull_meV_per_atom": 109, "magnetic_order": "none"}, "notes_on_the_results": {"notes": ["Part of La 5d lies far down, among the s bands, which pull its lower mark down to −8.9 eV, so that isn't given as a value.", "Part of Ga 4p lies far down, among the s bands, which pull its lower mark down to −9.0 eV, so that isn't given as a value.", "Within 1.5 eV of the Fermi level the density of states, per eV and atom and averaged over about 0.1 eV, is highest (0.84) at −0.60 eV. It stays above half of that from −0.88 to −0.08 eV. Within 1.5 eV of the Fermi level it is lowest (0.22) at +1.30 eV."]}, "run_times": {"this_property": ["Our DFT code, r²SCAN single point with density of states (10 atoms, 256 k-points, 1,575-point k-mesh for the density of states): 52 s on 16 vCPUs (Intel Xeon)."]}}